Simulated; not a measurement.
{"formula": "PbEuTeO6", "space_group": "P312", "property": "magnetic ground state among collinear orders", "method": {"name": "r²SCAN", "program": "dft", "known_error": "On compounds whose moments are Eu's in our tests, it told rightly whether a magnet has a net moment or is an antiferromagnet in 40 of 65, gave a net moment to 25 of the 51 antiferromagnets, and gave moments to all 6 that have no magnetic order. Its competing phases and elements may have used any of our builds. Put on one zero, their energies agreed within 0.13 meV per atom in nine of ten, but about one magnetic run in fifty ended in another state."}, "notes": ["The moments are spins alone, and a site's is that within a sphere whose radius is about 0.4 of its atom's shortest bond.", "The values with spin–orbit coupling rest on a further run, with no atom moved and the spins started along c. All the others leave it out.", "r²SCAN puts Eu's filled 4f levels too high, which narrows the gap of a compound of divalent Eu or closes it, and its volume can be 5% too small.", "Without a U, r²SCAN can turn an insulating oxide or halide with moments into a metal.", "r²SCAN can choose the wrong magnetic order in a metal."], "caution": "Some of these results are doubtful; see the notes after them.", "structure": {"cell": {"a": 5.523, "c": 5.064}, "sites": [["Pb", "1a", 0, 0, 0], ["Eu", "1d", "1/3", "2/3", 0.5], ["Te", "1e", "2/3", "1/3", 0], ["O", "6l", 0.3706, 0.0493, 0.7814]], "relaxed_in": "r²SCAN", "starting_structure": "a calculated one from the Alexandria database"}, "values": {"magnetic_order": "antiferromagnetic", "kind_of_order_is_decided_in_this_method": false, "net_moment_μB_per_formula_unit": 0.0, "site_moments_μB": {"Eu": [6.45, -6.45]}, "with_spin_orbit": {"sizes_of_spin_moments_μB": {"Eu": 6.42}}, "without_it_on_the_same_k_points": {"sizes_of_spin_moments_μB": {"Eu": 6.45}}, "list_of_orders": [{"order": "the ground state's order (spins opposed in all of the Eu–Eu pairs at 5.06 Å and none at 5.52 Å)", "energy_meV_per_magnetic_atom": -5.9}, {"order": "spins opposed in none of the Eu–Eu pairs at 5.06 Å and 2/3 at 5.52 Å", "energy_meV_per_magnetic_atom": -5.9}, {"order": "spins opposed in half of the Eu–Eu pairs at 5.06 Å and 2/3 at 5.52 Å", "energy_meV_per_magnetic_atom": -5.9}, {"order": "spins opposed in all of the Eu–Eu pairs at 5.06 Å and 2/3 at 5.52 Å", "energy_meV_per_magnetic_atom": -4.9}, {"order": "parallel spins", "energy_meV_per_magnetic_atom": 0}]}, "ground_state": {"method": "r²SCAN", "program": "dft", "energy_above_hull_meV_per_atom": 95}, "notes_on_the_results": {"notes": ["By their coarse meshes of k-points, the list's energies can be several meV off.", "The magnetic order is undecided, since the lowest states are too close to rank with confidence. One of them has a net moment of 6.7 μB per formula unit, and the values are for another. Spins are opposed in all of the Eu–Eu pairs at 5.06 Å and in none at 5.52 Å. The spins form alternating (001) layers, 5.1 Å apart.", "This is the lowest state found from seven collinear starts. The list's distances and energies, per Eu, are from rougher runs with fewer k-points, on the structure relaxed from parallel spins. With the full k-points, and relaxed only where that promised a gain, this state lies 3.6 meV per Eu below parallel spins. Relaxing this order promised next to no gain, so its structure is the one to which the parallel start relaxed."]}}